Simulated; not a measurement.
{"formula": "Ca2Fe9O13", "space_group": "C2/m", "property": "altermagnetism and spin splitting", "method": {"name": "r²SCAN+U (U = 2.5 eV on Fe)", "program": "dft", "known_error": "Its classing of a given order agreed with a second analysis for all 137 antiferromagnets in our tests, so it is as sure as the calculated order and structure."}, "notes": ["These values belong to the calculated collinear order, which may well not be the real one, and another order would have others.", "The remaining notes are on the crystal's structure and ground state.", "r²SCAN+U can choose the wrong magnetic order, or give one to a crystal that really has none."], "caution": "The crystal's structure or ground state is in some doubt; see the notes after the results.", "structure": {"cell": {"a": 10.231, "b": 3.026, "c": 16.728, "beta": 98.71}, "sites": [["Ca", "4i", 0.2765, 0, 0.2719], ["Fe", "2a", 0, 0, 0], ["Fe", "4i", 0.1488, 0, 0.5391], ["Fe", "4i", 0.2569, 0, 0.9176], ["Fe", "4i", 0.4431, 0, 0.6221], ["Fe", "4i", 0.5011, 0, 0.8313], ["O", "2d", 0, 0.5, 0.5], ["O", "4i", 0.0797, 0, 0.6434], ["O", "4i", 0.1012, 0, 0.1131], ["O", "4i", 0.1355, 0, 0.8171], ["O", "4i", 0.1901, 0, 0.4219], ["O", "4i", 0.3774, 0, 0.0294], ["O", "4i", 0.392, 0, 0.7275]], "relaxed_in": "r²SCAN+U (U = 2.5 eV on Fe)", "starting_structure": "a calculated one from the Materials Project"}, "values": {"is_altermagnet": false, "largest_spin_moment_within_a_sphere_μB": 3.95}, "ground_state": {"method": "r²SCAN+U", "program": "dft", "energy_above_hull_meV_per_atom": 27, "magnetic_order": "antiferromagnetic", "kind_of_order_is_decided_in_this_method": false}, "notes_on_the_results": {"notes": ["In the calculated order, spins are opposed in half of the Fe2–Fe2 pairs at 3.02 Å and in none of the Fe1–Fe1 pairs at 3.03 Å. An element's sites are numbered as they come in the structure. The real crystal's pattern can be another.", "It isn't an altermagnet, since a translation takes one spin's atoms to the other's, which makes the two spins' bands the same at every k-point. None of the orders that were searched is one.", "The remaining notes are on the crystal's structure and ground state.", "Started from a learned potential's guess instead, DFT relaxes the crystal into another form, with space group C2/m and 10.59 Å³ per atom, which is 8 meV per atom lower.", "Another structure of this formula, one from the Materials Project in space group C2/m too, with much the same sites, lies 8 meV per atom below the crystal.", "The lowest calculated mixture of competing phases rests on the fitted energy of Fe, with which that metal's compounds are usually off by 0.1 eV for each of its atoms, and seldom by over 0.3. Alloys and other metal-rich compounds of Fe are left out in r²SCAN+U, and one of them might lower the mixture.", "The magnetic order is undecided, since the lowest states are too close to rank with confidence.", "The gap depends on the order: in r²SCAN+U and on the same k-points, another state, with a net moment of 6.0 μB per formula unit, has a gap of 0.24 eV.", "The crystal comes out as a metal with its U, which suits insulators: a U favours moments, and an order of charges or orbitals that would open a gap can be missed."]}}